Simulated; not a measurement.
{"formula": "PbO2", "space_group": "Pbcn", "property": "relaxed structure and formation energy", "method": {"name": "r²SCAN", "program": "dft", "known_error": "On oxides and halides in our tests, it missed measured formation enthalpies by 0.07 eV per atom and volumes by 1% on average. Its competing phases and elements may have used one too. Put on one zero, their energies agreed within 0.13 meV per atom in nine of ten, but about one magnetic run in fifty ended in another state."}, "notes": ["A learned potential took the relaxation's first steps, and DFT finished it. No distortion of lower symmetry was looked for, except any that an order of spins or orbitals brings, so the crystal may be unstable against one.", "The values with spin–orbit coupling rest on a further run, with no atom moved. All the others leave it out. In our tests on four compounds of Pb, formation energies lay 0.12 eV per atom below measured enthalpies on average without the coupling, and 0.03 below with it.", "The hull is built from a list of measured and predicted phases of these elements, in the same method. Most of those were relaxed by a learned potential and then loosely by DFT, which in a few left the potential's cell as it was.", "Without spin–orbit coupling, which lowers free atoms of Tl, Pb, Bi and Po, the cohesive energy is too high.", "The formation energy is relative to fcc Pb and O₂ molecules."], "caution": "Some of these results are doubtful; see the notes after them.", "structure": {"cell": {"a": 5.044, "b": 5.949, "c": 5.479}, "sites": [["Pb", "4c", 0, 0.179, 0.25], ["O", "8d", 0.2325, 0.0958, 0.5722]], "relaxed_in": "r²SCAN", "before_relaxation": {"source": "a measured one from the Crystallography Open Database", "space_group": "Pbcn", "cell": {"a": 4.947, "b": 5.951, "c": 5.497}, "sites": [["Pb", "4c", 0, 0.178, 0.25], ["O", "8d", 0.224, 0.09, 0.575]]}}, "values": {"formation_energy_eV_per_atom": -0.962, "energy_above_hull_meV_per_atom": 0, "cohesive_energy_eV_per_atom": 3.8, "band_gap_eV": 0.0, "states_at_fermi_level_per_eV_per_atom": 0.02, "unenhanced_sommerfeld_coefficient_mJ_per_K2_per_mol_of_atoms": 0.06, "density_g_per_cm3": 9.66, "volume_Å3_per_atom": 13.7, "magnetic_order": "none", "formation_energy_with_spin_orbit_eV_per_atom": -0.876, "band_gap_with_spin_orbit_eV": 0.0, "states_at_fermi_level_with_spin_orbit_per_eV_per_atom": 0.02, "dimensions_of_bonding": 3, "is_polar": false, "nearest_neighbours_Å": {"Pb–O": 2.14}, "neighbours": {"Pb": "6 O (2 at 2.14, 2 at 2.18 and 2 at 2.24 Å) [PbO₆ octahedron, angles 76 to 102°]", "O": "3 Pb (1 at 2.14, 1 at 2.18 and 1 at 2.24 Å)"}, "shortest_distances_of_other_pairs_Å": {"Pb–Pb": 3.47}, "lowest_mixture_of_other_formulas": [{"formula": "Pb2O3", "space_group": "P2_1/c", "share_of_atoms": 0.833, "formation_energy_eV_per_atom": -1.097, "structure_is_from": "the Materials Project"}, {"formula": "O2", "space_group": "C2/m", "share_of_atoms": 0.167, "formation_energy_eV_per_atom": -0.028, "structure_is_from": "the Materials Project"}], "energy_above_that_mixture_meV_per_atom": -44}, "measured": ["Measured at an unlisted temperature: a = 4.947 Å, b = 5.951 Å and c = 5.497 Å (Wyckoff, Crystal Structures, volume 1, 1963; COD 9009091). The relaxed volume is 1.6% larger. In the measured cell, the relaxed fractional coordinates put every atom within 0.06 Å of its measured place.", "Measured on PbO2 (P42/mnm): cohesive energy 970.7 kJ/mol (298.15 K, atomisation enthalpy at 298 K).", "Measured on PbO2 (P42/mnm): cohesive energy 232 kcal/mol.", "Measured on PbO2 (P42/mnm): cohesive energy 3.34 eV per atom (heats of formation).", "Measured: density 9.8 g/cm³ (α, columbite, X-ray density).", "Measured: density 9.75 g/cm³ (α (columbite type)).", "Measured: density 9.67 g/cm³ (α).", "Measured: formation enthalpy -63.2 kcal/mol (α, 298 K).", "Measured: formation enthalpy -265.8 kJ/mol (α, 298 K).", "Measured: formation enthalpy -0.914 eV/atom (α, 298 K).", "Measured on PbO2 (β, P42/mnm): optical gap 1.7 eV.", "Measured: volume 13.49 Å³/atom (diffraction)."], "notes_on_the_results": {"notes": ["The states at the Fermi level are averaged over about 0.1 eV. Its bands overlap so little that this average may be what gives it most of them, so they and the Sommerfeld coefficient are only rough.", "Through its 6 O, Pb shares edges with 2 Pb, and corners with 8 Pb (Pb–O–Pb 125 to 126°).", "Another structure of this formula, a measured one (COD 9014175) in space group P4_2/mnm, lies 2 meV per atom below the crystal, which counts as a tie, and its volume is about 3% larger.", "The relaxed crystal is itself among the listed phases, one from the Materials Project, and the Materials Project or the COD lists a sample in its space group.", "No moments survive from a start with parallel spins.", "Any gap is under 0.05 eV, as the valence and conduction bands touch or nearly do.", "With spin–orbit coupling it has no gap, as the valence and conduction bands overlap by at least 0.02 eV. Without it there is none, as they overlap by at least 0.02 eV. The two overlaps come from different k-points, so a change in them needn't all be the coupling's.", "Its bands, in r²SCAN, touch or overlap only slightly, and that functional can close a real gap."]}, "run_times": {"relaxation_and_ground_state": ["r²SCAN single point, 3 runs (12 atoms): from 5 s (54 k-points, spin-polarised) to 11 s (504 k-points) on 4 vCPUs, summing to 21 s.", "r²SCAN single point (12 atoms, 120 k-points, spin-polarised, light settings): 6 s on 16 vCPUs (Intel Xeon).", "r²SCAN relaxation (12 atoms, 240 k-points, 5 steps): 10 s on 4 vCPUs (AMD EPYC 9R05).", "r²SCAN single point with band energies, 3 runs (12 atoms, 256 k-points): from 10 s (bands at 14 k-points) to 33 s (bands at 251 k-points) on 4 vCPUs (Intel Xeon), summing to 57 s.", "r²SCAN single point with band energies (12 atoms, 256 k-points, bands at 709 k-points): 3 s on one H100 GPU.", "r²SCAN single point with density of states (12 atoms, 108 k-points, 864-point k-mesh for the density of states): 5 s on 16 vCPUs (AMD EPYC).", "r²SCAN+SOC single point with density of states (12 atoms, 108 k-points, 864-point k-mesh for the density of states): 62 s on 16 vCPUs (AMD EPYC).", "r²SCAN+SOC single point with band energies (12 atoms, 108 k-points, bands at 15 k-points): 34 s on 4 vCPUs (Intel Xeon Platinum 8375C).", "Together these used 28 vCPU-minutes and 3 s of an H100."]}}